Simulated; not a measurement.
{"formula": "Y3MgCo", "space_group": "P-1", "property": "relaxed structure and formation energy", "method": {"name": "r²SCAN", "program": "dft", "known_error": "On magnetic metals in our tests, it missed measured formation enthalpies by 0.08 eV per atom and volumes by 2% on average. Its competing phases and elements may have used any of our builds. Put on one zero, their energies agreed within 0.13 meV per atom in nine of ten, but about one magnetic run in fifty ended in another state."}, "notes": ["A learned potential took the relaxation's first steps, and DFT finished it. No distortion of lower symmetry was looked for, except any that an order of spins or orbitals brings, so the crystal may be unstable against one.", "The hull is built from a list of measured and predicted phases of these elements, in the same method. Most of those were relaxed by a learned potential and then loosely by DFT, which in a few left the potential's cell as it was.", "In our tests the cohesive energies of 22 transition metals missed by 0.4 eV per atom on average, and a compound carries its elements' errors in proportion.", "The states at the Fermi level are averaged over about 0.1 eV.", "A label such as Y1 counts that element's sites, in the structure's order.", "The formation energy is relative to hcp Y (ferromagnetic in r²SCAN, unlike the real metal; the moments lower that metal by about 40 meV per Y atom), hcp Mg and ferromagnetic fcc Co (lower in r²SCAN than its usual form).", "Our list of phases has no other structure of this formula, so none was compared.", "r²SCAN puts the magnetic metals Cr, Fe and Co too low in energy beside many of their compounds, so one that has been made can seem unstable, most of all where that element is among its competing phases. In our tests, the formation energies of CoSb, Co₂P, Zr₂Co, HfCo₂, FeGe, FeSi and Cr₃Si lay about 0.1 to 0.2 eV per atom above measured ones, but those of Pt's alloys with Cr or Fe (CrPt₃, FePt, FePt₃ and Fe₃Pt) lay about as far below.", "r²SCAN can give a metal moments that are too large, or that the real one lacks, and can choose the wrong order."], "values": {"formation_energy_eV_per_atom": -0.036, "energy_above_hull_meV_per_atom": 64, "cohesive_energy_eV_per_atom": 3.8, "band_gap_eV": 0.0, "states_at_fermi_level_per_eV_per_atom": 0.87, "unenhanced_sommerfeld_coefficient_mJ_per_K2_per_mol_of_atoms": 2.05, "density_g_per_cm3": 4.38, "volume_Å3_per_atom": 26.55, "magnetic_order": "antiferromagnetic", "kind_of_order_is_decided_in_this_method": true, "net_moment_μB_per_formula_unit": 0.0, "dimensions_of_bonding": 3, "is_polar": false, "nearest_neighbours_Å": {"Co–Co": 2.3, "Y–Co": 2.71, "Mg–Mg": 2.91}, "neighbours": {"Y1": "3 Co (1 at 2.79, 1 at 2.80 and 1 at 3.02 Å), 1 Mg at 3.28 Å and 8 Y at 3.46 to 3.79 Å", "Y2": "2 Co at 2.79 and 2.88 Å (94° apart), 3 Mg (1 at 3.35, 1 at 3.47 and 1 at 3.53 Å) and 5 Y at 3.47 to 3.61 Å", "Y3": "2 Co at 2.71 and 3.12 Å, 3 Mg (2 at 3.30 and 1 at 3.31 Å) and 5 Y at 3.54 to 3.73 Å", "Mg": "1 Mg at 2.91 Å and 7 Y at 3.28 to 3.53 Å", "Co": "1 Co at 2.30 Å and 7 Y at 2.71 to 3.12 Å"}, "lowest_mixture_of_other_formulas": [{"formula": "Y9Mg4Co", "space_group": "P6_3/mmc", "share_of_atoms": 0.7, "formation_energy_eV_per_atom": -0.093, "structure_is_from": "OQMD"}, {"formula": "YCo", "space_group": "R-3m", "share_of_atoms": 0.3, "formation_energy_eV_per_atom": -0.116, "structure_is_from": "the Materials Project"}], "energy_above_that_mixture_meV_per_atom": 64}, "structure": {"cell": {"a": 5.574, "b": 6.37, "c": 8.663, "alpha": 71.44, "beta": 78.39, "gamma": 66.02}, "sites": [["Y", "2i", 0.0204, 0.1833, 0.1032], ["Y", "2i", 0.3668, 0.4673, 0.2272], ["Y", "2i", 0.3702, 0.163, 0.6901], ["Mg", "2i", 0.106, 0.7429, 0.5267], ["Co", "2i", 0.4615, 0.8429, 0.9859]], "relaxed_in": "r²SCAN", "before_relaxation": {"source": "a calculated one from the Alexandria database", "space_group": "P-1", "cell": {"a": 5.573, "b": 6.441, "c": 8.558, "alpha": 70.82, "beta": 77.83, "gamma": 65.17}, "sites": [["Y", "2i", 0.0326, 0.179, 0.1006], ["Y", "2i", 0.373, 0.4668, 0.2254], ["Y", "2i", 0.3753, 0.16, 0.6962], ["Mg", "2i", 0.1, 0.741, 0.5262], ["Co", "2i", 0.4491, 0.8293, 0.9843]]}}, "run_times": {"relaxation_and_ground_state": ["The learned potential PET-OMat, first guess at the structure, which DFT may not use (10 atoms): 7 s on 4 vCPUs (AMD EPYC).", "r²SCAN single point (10 atoms, 48 k-points, spin-polarised): 42 s on 4 vCPUs (AMD EPYC).", "r²SCAN single point, 22 runs: from 8 s (10 atoms, 168 k-points, light settings) to 88 s (20 atoms, 96 k-points, spin-polarised, light settings) on 16 vCPUs (AMD EPYC), summing to 17 min.", "r²SCAN relaxation, 2 runs (spin-polarised): 72 s (20 atoms, 90 k-points, 5 steps) and 1.7 min (10 atoms, 168 k-points, 8 steps) on 16 vCPUs (AMD EPYC).", "r²SCAN single point with band energies (20 atoms, 192 k-points, bands at 280 k-points, spin-polarised): 2.8 min on 16 vCPUs (AMD EPYC).", "Together these used 6.1 vCPU-hours."]}}